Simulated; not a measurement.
{"fragment": "SiCl2OC(CH3)(CHC(CH3)(O))", "formula": "SiC5H7O2Cl2", "face": "NiSi₂(111)", "about": "Part of a network of reactions for the thermal atomic layer deposition of NiSi2 on itself. The slab was cut from the crystal at rev-vdW-DF2's lattice (a = 5.437 Å), and is 10.9 Å thick, with its lowest 50% of atoms held and Si outermost. In rev-vdW-DF2 it had the lowest surface energy of 18 endings of 9 low-index faces that aren't polar, each in its smallest cell, at chemical potentials midway between those of the film's equilibria with its two neighbouring solids. In rev-vdW-DF2's tests of this slab with Cl, CO and an adatom, a finer k-mesh than the energies' moved an energy of adsorption by up to 0.02 eV (2.5%), a wider cell (where the site was the same) by 0.009 eV (1.1%), and more held layers by 0.01 eV (1.2%), where the percentages are of those energies' mean size.", "method": "Plane-wave PAW DFT. rev-vdW-DF2 made the structures and vibrations, from starts that learned potentials proposed, and r²SCAN+rVV10, optB88-vdW and RPBE are single points on those structures. optB88-vdW is close kin to rev-vdW-DF2, so their agreement shows little, and RPBE has no dispersion, so it binds large fragments too weakly. A star marks what is adsorbed. Each fragment is alone in its cell on a clean face, where a film that grows is crowded and rough. Energies are electronic, with no zero-point energy unless they say so. The slab is Ni48Si96, with its lowest 72 atoms held, in a cell of 1.54 nm² by 27.5 Å, with a dipole correction. Its k-mesh is 2×2 shifted for structures and 2×2 shifted for energies, which are extrapolated from a Gaussian smearing of 0.2 eV. Each energy had a search for lower electronic states. rev-vdW-DF2's also tested for a magnet, and the other methods have spin only where it found one. Free molecules and solids were relaxed in rev-vdW-DF2 too, in cells and meshes of their own, and each method has one cutoff for them and the slab. Atoms count as bonded within 1.22 times the sum of their covalent radii plus 0.1 Å, and hollows of different stacking aren't told apart. Wavenumbers are with the slab held still, so by the reduced mass the stretch of a bond to one of its atoms is too low, by up to about half where that atom is much the lighter.", "search": "The learned potential PET-MAD relaxed 112 starts, which were made by docking it at random sites. It then tried 96 changes to the lowest. Another learned potential relaxed 144 more starts. DFT relaxed 4 of the proposed structures.", "known_errors": ["Against 9 binding energies of H, O and small molecules on Ru, Rh and Ir, derived from measurements, the mean absolute error was 0.33 eV (29% of the mean size) in rev-vdW-DF2, 0.49 (43%) in r²SCAN+rVV10, 0.33 (29%) in optB88-vdW and 0.29 (25%) in RPBE. In rev-vdW-DF2, all of them were too strong. RPBE's error is mostly that of NH₃ and two alkanes, which it binds too weakly or not at all. In rev-vdW-DF2, 7 differences between them of over 0.2 eV (0.61 on average) were 25% off, and 100% had the right sign. So rev-vdW-DF2 missed our pass mark (0.2 eV and 25%, with differences under 50% off and 85% right in sign). Trends between faces are barely tested. No measured case had a halogen, a precursor or a large ligand, or was on Mo or a compound.", "A random 75 early fragments were searched again, about three times as hard and from another seed. In rev-vdW-DF2 that found a state over 0.1 eV lower (3% of a mean formation energy) in 6 of them, by at most 0.8 eV. The larger ones among them had had about 50 to 65 starts on PET-MAD, where later ones have 112."], "first_starts_that_became_something_else_on_PET-MAD": {"SiClOC(CH3)(CHC(CH3)(O))* + Cl*": 14, "cyclo[C(CH3)CHC(CH3)OSiClO]* + Cl*": 6, "acac* + SiCl* + Cl*": 4, "cyclo[C(CH3)CHC(CH3)OSiCl2O]*": 3, "others": 7}, "formation_energy_eV": {"reaction": "5 CH4(g) + 2 H2O(g) + SiH4(g) + 2 HCl(g) → SiCl2OC(CH3)(CHC(CH3)(O))* + 11.5 H2(g)", "rev-vdW-DF2": 1.17, "r²SCAN+rVV10": 1.49, "optB88-vdW": 0.82, "RPBE": 4.1, "range": "3.28 eV, 173% of their mean size (0.67 eV without RPBE)", "signs": "agree"}, "in_rev-vdW-DF2": {"bonded": "O to 1 Si; C to 1 Si; Si to 1 Si", "bonds_to_the_slab_Å": {"O6–Si(s)": [1.69], "C9–Si(s)": [2.0], "Si15–Si(s)": [2.35]}, "own_bonds_Å": {"C1–C5": 1.49, "C5–O6": 1.38, "C5–C7": 1.35, "C7–C9": 1.51, "C9–C10": 1.53, "C9–O14": 1.45, "O14–Si15": 1.64, "Si15–Cl16": 2.09, "Si15–Cl17": 2.07}, "bader_charge_e": -1.46, "bader_charges_e": {"C1": 0.03, "C5": 0.5, "O6": -1.36, "C7": -0.05, "C9": -0.06, "C10": 0.03, "O14": -1.34, "Si15": 2.11, "Cl16": -0.75, "Cl17": -0.74}, "work_function_eV": {"clean": 4.74, "with_it": 4.76}, "largest_move_of_a_slab_atom_Å": 0.14, "poses_and_their_eV_above_it_on_the_structures_mesh": [["O to 1 Si; C to 1 Si; Si to 1 Si", 0.0], ["O to 1 Si; C to 1 Si; Si to 1 Si", 0.07]], "structure_Å": "C1 0.00 0.00 3.18; H2 0.81 -0.44 3.77; H3 -0.83 0.27 3.85; H4 -0.38 -0.76 2.47; C5 0.45 1.21 2.43; O6 -0.57 1.80 1.71; C7 1.72 1.68 2.49; H8 2.37 1.08 3.13; C9 2.37 2.96 2.03; C10 1.77 4.17 2.75; H11 0.70 4.25 2.51; H12 2.28 5.09 2.44; H13 1.89 4.04 3.84; O14 3.77 2.92 2.40; Si15 5.06 1.91 2.21; Cl16 4.75 0.05 3.11; Cl17 6.55 2.84 3.31; Si(s) -0.89 1.56 0.07; Si(s) 2.36 3.33 0.06; Si(s) 5.69 1.54 -0.02"}, "run_times": ["a search for a fragment's poses with the learned potential PET-MAD (161 atoms): 1,424 s on 16 vCPUs (AMD EPYC).", "relaxations with a learned potential, and not DFT (161 atoms): 43 s on one shared H100.", "rev-vdW-DF2 relaxation of a slab, 5 runs (144 to 161 atoms): 56 to 281 s each on 16 vCPUs (AMD EPYC, Intel Xeon).", "rev-vdW-DF2 single point on a slab, with a search for lower electronic states, 3 runs (144 to 161 atoms): 54 to 486 s each on 16 vCPUs (AMD EPYC).", "r²SCAN+rVV10 single point on a slab, with a search for lower electronic states, 2 runs (144 to 161 atoms): 229 to 441 s each on 16 vCPUs (AMD EPYC, Intel Xeon).", "optB88-vdW single point on a slab, with a search for lower electronic states, 2 runs (144 to 161 atoms): 44 to 86 s each on 16 vCPUs (AMD EPYC, Intel Xeon).", "RPBE single point on a slab, with a search for lower electronic states, 2 runs (144 to 161 atoms): 52 to 67 s each on 16 vCPUs (AMD EPYC).", "rev-vdW-DF2 force constants of an adsorbate by finite differences in the DFT code, 3 runs (161 atoms): 790 to 1,077 s each on 16 vCPUs (AMD EPYC)."]}